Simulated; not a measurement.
{"formula": "Hf2RhPt5", "space_group": "Pbam", "property": "plasma frequency and Fermi velocity", "method": {"name": "r²SCAN", "program": "The DFT code and BoltzTraP2 26.3.1", "known_error": "In our tests on 28 metals, its plasma frequencies missed the measured ones by 13% in the median and were mostly too high, most of all in the magnets Fe and FeSn, at 1.7 and 2.6 times the measured."}, "notes": ["BoltzTraP2 interpolated the bands from 6616 irreducible k-points. The sums over the Fermi surface are at 300 K, without spin–orbit coupling. The plasma frequency is Drude's, unscreened. All electrons are taken to have one mean free path λ, which isn't calculated. Correlations that make electrons heavier are left out."], "structure": {"cell": {"a": 5.654, "b": 11.315, "c": 3.967}, "sites": [["Hf", "4g", 0.2419, 0.1221, 0], ["Rh", "2b", 0, 0, 0.5], ["Pt", "2d", 0, 0.5, 0.5], ["Pt", "4g", 0.2482, 0.3753, 0], ["Pt", "4h", 0.0053, 0.7501, 0.5]], "relaxed_in": "r²SCAN", "starting_structure": "a calculated one from the Alexandria database"}, "values": {"plasma_frequency_eV": 3.33, "rms_fermi_velocity_1e5_m_per_s": 3.85, "resistivity_times_mean_free_path_1e-16_ohm_m2": 20.9, "lowest_plasma_frequency_eV": 3.25, "highest_plasma_frequency_eV": 3.45, "resistivity_times_mean_free_path_along_best_axis_1e-16_ohm_m2": 19.8, "resistivity_times_mean_free_path_along_worst_axis_1e-16_ohm_m2": 22.3}, "ground_state": {"method": "r²SCAN", "program": "dft", "energy_above_hull_meV_per_atom": 0, "magnetic_order": "none"}, "notes_on_the_results": {"notes": ["The plasma frequency is 3.45 eV along a, 3.30 along c and 3.25 along b, with a root mean square of 3.33. On their own k-mesh, these sums have 0.45 states per eV and atom at the Fermi level.", "The resistivity times λ is 19.8 × 10⁻¹⁶ Ω m² along a, 20.8 along c and 22.3 along b, with a harmonic mean of 20.9."]}, "run_times": {"this_property": ["r²SCAN single point with band energies, 24 runs (16 atoms, 180 k-points): from 15 s (bands at 64 k-points) to 2.8 min (bands at 320 k-points) on 16 vCPUs, summing to 26 min.", "BoltzTraP2, band interpolation and Boltzmann transport, 5 runs (16 atoms, 9 bands): from 4 s (64 irreducible k-points) to 43 s (2,448 irreducible k-points) on 4 vCPUs (AMD EPYC), summing to 66 s.", "BoltzTraP2, band interpolation and Boltzmann transport (16 atoms, 9 bands, 6,616 irreducible k-points): 2.3 min on 32 vCPUs (AMD EPYC).", "Together these used 8.2 vCPU-hours."]}}